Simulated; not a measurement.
{"formula": "RuPd3Pt4", "space_group": "I4/mmm", "property": "magnetocrystalline anisotropy and orbital moments", "method": {"name": "r²SCAN with spin–orbit coupling, by second variation with a local stand-in for r²SCAN's exchange–correlation kernel in the spins' response", "program": "dft", "known_error": "On 20 ferromagnetic metals in our tests, given their measured structures and orders, it had the measured easy direction for 15 and the anisotropy constant within a factor of two for 10, but another order can reverse its sign."}, "notes": ["In the calculated order, spins are opposed in half of the Ru–Ru pairs at 3.91 Å and in all at 5.52 Å. The real crystal's pattern can be another.", "Orbital moments are means over a site's atoms, within atomic spheres, in second variation, and positive where parallel to the atom's spin.", "With so heavy an element, second variation can be a third off a self-consistent result.", "The finest k-mesh has 5,400 points, with 136 empty bands and a smearing of 0.1 eV.", "The anisotropy is for 0 K, and includes the dipolar energy. We haven't tested the orbital moments against measurements.", "An element's sites are numbered as they come in the structure.", "The remaining notes are on the crystal's structure and ground state.", "The magnetic orders were compared without spin–orbit coupling, which is strong on Ru, and can change which is lowest.", "r²SCAN can give a metal moments that are too large, or that the real one lacks, and can choose the wrong order."], "values": {"anisotropy_constant_MJ_per_m3": 1.74, "anisotropy_energy_meV_per_magnetic_atom": 1.3, "easy_axis": "a", "hard_axis": "[0 1 −0.16]", "direction_is_clear_of_the_k_point_error": true, "orbital_moments_μB": {"spins along a": {"Ru": 0.088, "Pd2": 0.0, "Pt": 0.006}, "spins along [0 1 0.40]": {"Ru": 0.087, "Pd2": 0.011, "Pt": 0.0}}}, "structure": {"cell": {"a": 3.906, "c": 15.735}, "sites": [["Ru", "2a", 0, 0, 0], ["Pd", "2b", 0, 0, 0.5], ["Pd", "4e", 0, 0, 0.2495], ["Pt", "8g", 0, 0.5, 0.1225]], "relaxed_in": "r²SCAN", "starting_structure": "a calculated one from the Alexandria database"}, "ground_state": {"method": "r²SCAN", "program": "dft", "energy_above_hull_meV_per_atom": 35, "magnetic_order": "antiferromagnetic"}, "notes_on_the_results": {"notes": ["Spin–orbit coupling is added to the collinear state by second variation. In r²SCAN the spin moments within atomic spheres are Ru ±1.81; Pt ±0.10 and ±0.02 μB.", "The easiest direction is a. Spins along [0 1 0.40] cost 1.30 meV per magnetic atom more, and along [0 1 −0.16], the hardest, 2.92. The barrier between the first two is K = 1.74 MJ/m³, to within about 0.49 from the k-points and their smearing. The order has less symmetry than the crystal, and this is for the domain whose spins are reversed by the shortest step along b and kept by that along a.", "In meV per magnetic atom, the energy along [0 1 0.40] less that along a is made of +1.29 from spin–orbit coupling in second variation and +0.01 from the dipolar fields of every atom's moment (without a sample's shape). Half the change in each element's spin–orbit energy is Ru +0.46, Pd +0.10, Pt +1.02. That splits what two elements cause together equally between them, and would add up to the first part if second order were exact."]}, "run_times": {"this_property": ["r²SCAN single point with force-theorem magnetic anisotropy, 2 runs (16 atoms, 200 k-points, spin-polarised): 3.2 min and 8.1 min (1,600-point k-mesh for the non-self-consistent bands) on 16 vCPUs.", "r²SCAN single point with force-theorem magnetic anisotropy (16 atoms, 200 k-points, 5,400-point k-mesh for the non-self-consistent bands, spin-polarised): 9.1 min on 32 vCPUs (AMD EPYC).", "pymatgen, Ewald sums of magnetic dipoles: 1 s on 4 vCPUs (Intel Xeon).", "Together these used 7.9 vCPU-hours."]}}